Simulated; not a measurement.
{"material": "Tl(0001) on GeO₂(110) (rutile structure)", "family": "metal films on oxides and halides", "design": {"metal": "Tl(0001)", "substrate": "r-GeO2(110)"}, "interface": "Tl(0001) on GeO₂(110) (rutile structure)", "metal_structure": "hcp", "model": "A clean film on a clean face, at 0 K. It is strained to a common cell with at least six of its atoms to a layer, and never to a smaller one or a multiple of that, even where the two lattices match, so it usually meets the face at many different sites. The work of adhesion is the work to part them, or twice the metal's surface energy if that is less. The contact angle follows from it by the Young–Dupré equation.", "method": "r²SCAN+rVV10 with PAW at 450 eV, in the DFT code. The learned potential PET-MAD searched for the face's reconstruction and the film's placing, and DFT relaxed the lowest that it found, with the ceramic's lower half held and the film's outer layers rigid. There is no dipole correction. The ceramic's surface energy is the mean for slabs of six and of seven layers, which give 1.44 and 1.45 J/m², by r²SCAN+rVV10, with its own PAW datasets and a smooth cutoff centred on 540 eV. Those two had every atom free, 0.05 eV of smearing and a dipole correction. Each material's crystal, the ceramic's surface energy, the metal's and an insulator's band edges were calculated once beforehand, and aren't among this design's timed runs. The crystals and edges are from the DFT code, and a surface energy whose method isn't given above is from the DFT code.", "check_against_measurements": {"summary": "The work of adhesion was compared with published wetting, mostly read at second hand (Harding 1970, Ogino 1973, Li 1992, Gladkikh 2015, and others). Nearly all is of liquid drops, whose works were divided by 0.78, the median ratio of the liquids' measured tensions to the calculated surface energies. On 46 pairs, changes were 0.73 J/m² off, against 0.84 for predicting none, but changes of substrate alone were no better than predicting none, and Fe, Co and Ni on silica came out about 1 J/m² too low. So the least change is supported only for a change of metal. A single contact angle, fitted to all pairs, does better, at 0.60. Pairs that reacted in the laboratory were left out, though some are allowed here, such as Ti on MgO. The angle was not scored, and the height and the barrier are unchecked. Three pairs that were found later, on Y₂O₃ and BaTiO₃, were missed by 0.4 to 0.6 J/m², and leave those figures nearly as they are. Only 16 of the listed crystals were compared, so the rest are unchecked, as are films of Sb, Bi and compounds.", "properties": {"work of adhesion": {"bar": "missed, with an error in a change of 0.73 J/m² where at most 0.45 was allowed, and 73% of signs right where 80% were needed", "least_change_taken_as_resolved": "0.8 J/m²"}}, "failed": {"a work of adhesion's change between two substrates": "an error in a change of 0.68 J/m², against a bar of 0.45 and 0.60 for predicting no change"}}, "warnings": ["A barrier below about 1 eV may be no barrier at all, since r²SCAN's Fermi level stops near its own conduction edge, which lies up to 0.8 eV below HSE06's."], "caution": "Some of these results are doubtful; see the notes after them.", "work_of_adhesion_J_per_m2": 0.9, "work_to_part_J_per_m2": 0.9, "work_to_part_before_sides_relax_J_per_m2": 1.5, "work_to_part_by_PET_MAD_J_per_m2": 0.52, "given_back_as_sides_relax_J_per_m2": {"film": 0.06, "ceramic": 0.54}, "contact_angle_degrees": 23, "metal_surface_energy_J_per_m2": 0.47, "ceramic_surface_energy_mean_of_both_faces_J_per_m2": 1.44, "first_layer_above_highest_ceramic_atom_angstrom": 2.04, "first_layer_to_nearest_ceramic_atom": {"Tl–O": {"least_angstrom": 2.43, "mean_angstrom": 2.69, "film_atoms": 7, "film_atoms_near_the_least": 5, "near_means_within_angstrom": 0.35}, "Tl–Ge": {"least_angstrom": 2.87, "mean_angstrom": 3.53, "film_atoms": 7, "film_atoms_near_the_least": 2, "near_means_within_angstrom": 0.35}}, "in_the_top_angstrom_of_a_cell_of_the_bare_face": "1 O", "area_angstrom2": 71.4, "film_principal_strains": [0.0186, -0.0506], "angle_as_laid_between_film_shortest_in_plane_bond_and_face_shortest_repeat_degrees": 31.8, "k_mesh": [5, 2, 1], "electron_barrier_with_HSE06_edges_eV": 0.39, "ceramic_HSE06_gap_on_its_mesh_eV": 3.82, "barrier_range_over_the_middle_atoms_eV": 1.38, "barrier_definition": "The bulk's HSE06 conduction edge, lined up on the electrostatic potential at the slab's middle atoms, less the slab's r²SCAN+rVV10 Fermi level. The range is the span of those atoms' line-ups. That span is between single sites of a thin, relaxed slab, and isn't the mean's error. In 173 test designs the innermost atoms alone moved the mean by at most about 0.25 eV.", "bulk_HSE06_and_r2SCAN_edges_seconds_on_16_CPUs": 10, "structure_relaxed_by_PET_MAD": {"cell_angstrom": [[0.0, -5.737, 0.0], [12.438, -2.869, 0.0], [0.0, 0.0, 30.791]], "elements": ["O", "O", "O", "O", "Ge", "Ge", "Ge", "Ge", "O", "O", "O", "O", "O", "O", "O", "O", "Ge", "Ge", "Ge", "Ge", "O", "O", "O", "O", "O", "O", "O", "O", "Ge", "Ge", "Ge", "Ge", "O", "O", "O", "O", "O", "O", "O", "O", "Ge", "Ge", "Ge", "Ge", "O", "O", "O", "O", "O", "O", "O", "O", "Ge", "Ge", "Ge", "Ge", "O", "O", "O", "O", "O", "O", "O", "O", "Ge", "Ge", "Ge", "Ge", "O", "O", "O", "O", "Tl", "Tl", "Tl", "Tl", "Tl", "Tl", "Tl", "Tl", "Tl", "Tl", "Tl", "Tl", "Tl", "Tl", "Tl", "Tl", "Tl", "Tl", "Tl", "Tl", "Tl", "Tl", "Tl", "Tl", "Tl", "Tl", "Tl", "Tl"], "positions_angstrom": [[3.11, -5.738, 5.5], [3.11, -2.87, 5.5], [9.329, -5.738, 5.5], [9.329, -2.87, 5.5], [3.11, -4.304, 6.576], [3.11, -1.435, 6.576], [9.329, -4.304, 6.576], [9.329, -7.172, 6.576], [1.153, -4.303, 6.584], [1.153, -1.435, 6.584], [7.372, -4.303, 6.584], [7.372, -7.172, 6.584], [5.067, -4.303, 6.583], [5.067, -1.435, 6.583], [11.286, -4.303, 6.583], [11.286, -7.172, 6.583], [6.219, -5.738, 6.834], [6.219, -2.869, 6.834], [0.0, -2.869, 6.834], [0.0, -0.0, 6.834], [3.11, -5.738, 7.942], [3.11, -2.869, 7.942], [9.329, -5.738, 7.942], [9.329, -2.869, 7.942], [6.219, -5.737, 8.642], [6.219, -2.869, 8.642], [0.0, -2.869, 8.642], [0.0, -0.0, 8.642], [6.219, -4.303, 9.844], [6.219, -1.434, 9.844], [0.0, -1.434, 9.844], [0.0, -4.303, 9.844], [4.318, -4.303, 9.844], [4.318, -1.434, 9.844], [10.537, -4.303, 9.844], [10.537, -7.172, 9.844], [1.901, -4.303, 9.844], [1.901, -1.434, 9.844], [8.12, -4.303, 9.844], [8.12, -7.172, 9.844], [3.11, -5.737, 9.844], [3.11, -2.869, 9.844], [9.329, -5.737, 9.844], [9.329, -2.869, 9.844], [6.22, -5.737, 11.075], [6.219, -2.868, 11.067], [-0.001, -2.868, 11.074], [0.001, 0.0, 11.072], [3.108, -5.737, 11.793], [3.105, -2.868, 11.792], [9.327, -5.736, 11.795], [9.328, -2.868, 11.793], [3.108, -4.3, 13.089], [3.108, -1.435, 13.088], [9.327, -4.298, 13.092], [9.327, -7.175, 13.091], [1.16, -4.305, 13.155], [1.16, -1.432, 13.156], [7.377, -4.297, 13.153], [7.377, -7.177, 13.153], [5.057, -4.298, 13.15], [5.058, -1.44, 13.151], [11.277, -4.302, 13.156], [11.278, -7.174, 13.157], [6.218, -5.738, 12.88], [6.218, -2.87, 12.859], [-0.001, -2.87, 12.876], [-0.002, -0.001, 12.869], [3.117, -5.737, 14.228], [3.107, -2.868, 14.235], [9.324, -5.737, 14.227], [9.329, -2.868, 14.241], [14.916, -8.654, 16.704], [13.125, -11.53, 16.786], [11.336, -8.658, 16.708], [18.464, -8.662, 16.8], [16.648, -11.523, 16.654], [22.017, -14.39, 16.745], [20.296, -11.524, 16.651], [14.923, -11.177, 19.698], [13.137, -8.293, 19.739], [11.379, -11.165, 19.735], [18.48, -11.17, 19.731], [16.705, -14.045, 19.705], [22.031, -11.185, 19.689], [20.242, -14.046, 19.719], [14.926, -9.076, 22.533], [13.149, -11.944, 22.533], [11.372, -9.076, 22.533], [18.48, -9.076, 22.533], [16.703, -11.944, 22.533], [22.034, -14.813, 22.533], [20.257, -11.944, 22.533], [14.926, -10.988, 25.291], [13.149, -8.12, 25.291], [11.372, -10.988, 25.291], [18.48, -10.988, 25.291], [16.703, -13.857, 25.291], [22.034, -10.988, 25.291], [20.257, -13.857, 25.291]]}, "structure_relaxed_by_DFT": {"cell_angstrom": [[0.0, -5.737, 0.0], [12.438, -2.869, 0.0], [0.0, 0.0, 30.791]], "elements": ["O", "O", "O", "O", "Ge", "Ge", "Ge", "Ge", "O", "O", "O", "O", "O", "O", "O", "O", "Ge", "Ge", "Ge", "Ge", "O", "O", "O", "O", "O", "O", "O", "O", "Ge", "Ge", "Ge", "Ge", "O", "O", "O", "O", "O", "O", "O", "O", "Ge", "Ge", "Ge", "Ge", "O", "O", "O", "O", "O", "O", "O", "O", "Ge", "Ge", "Ge", "Ge", "O", "O", "O", "O", "O", "O", "O", "O", "Ge", "Ge", "Ge", "Ge", "O", "O", "O", "O", "Tl", "Tl", "Tl", "Tl", "Tl", "Tl", "Tl", "Tl", "Tl", "Tl", "Tl", "Tl", "Tl", "Tl", "Tl", "Tl", "Tl", "Tl", "Tl", "Tl", "Tl", "Tl", "Tl", "Tl", "Tl", "Tl", "Tl", "Tl"], "positions_angstrom": [[3.11, -5.738, 5.5], [3.11, -2.87, 5.5], [9.329, -5.738, 5.5], [9.329, -2.87, 5.5], [3.11, -4.304, 6.576], [3.11, -1.435, 6.576], [9.329, -4.304, 6.576], [9.329, -7.172, 6.576], [1.153, -4.303, 6.584], [1.153, -1.435, 6.584], [7.372, -4.303, 6.584], [7.372, -7.172, 6.584], [5.067, -4.303, 6.583], [5.067, -1.435, 6.583], [11.286, -4.303, 6.583], [11.286, -7.172, 6.583], [6.219, -5.738, 6.834], [6.219, -2.869, 6.834], [0.0, -2.869, 6.834], [0.0, -0.0, 6.834], [3.11, -5.738, 7.942], [3.11, -2.869, 7.942], [9.329, -5.738, 7.942], [9.329, -2.869, 7.942], [6.219, -5.737, 8.642], [6.219, -2.869, 8.642], [0.0, -2.869, 8.642], [0.0, -0.0, 8.642], [6.219, -4.303, 9.844], [6.219, -1.434, 9.844], [0.0, -1.434, 9.844], [0.0, -4.303, 9.844], [4.318, -4.303, 9.844], [4.318, -1.434, 9.844], [10.537, -4.303, 9.844], [10.537, -7.172, 9.844], [1.901, -4.303, 9.844], [1.901, -1.434, 9.844], [8.12, -4.303, 9.844], [8.12, -7.172, 9.844], [3.11, -5.737, 9.844], [3.11, -2.869, 9.844], [9.329, -5.737, 9.844], [9.329, -2.869, 9.844], [6.22, -5.738, 11.088], [6.226, -2.869, 11.0], [0.0, -2.869, 11.093], [-0.009, -0.0, 10.994], [3.158, -5.739, 11.738], [3.088, -2.871, 11.74], [9.326, -5.74, 11.752], [9.321, -2.871, 11.746], [3.109, -4.307, 13.003], [3.108, -1.436, 13.004], [9.334, -4.295, 13.019], [9.335, -7.187, 13.02], [1.206, -4.393, 13.018], [1.206, -1.35, 13.018], [7.41, -4.247, 13.058], [7.411, -7.234, 13.058], [5.026, -4.226, 13.044], [5.025, -1.516, 13.04], [11.247, -4.238, 13.048], [11.247, -7.242, 13.045], [6.212, -5.74, 13.1], [6.226, -2.871, 12.781], [0.012, -2.871, 13.12], [0.0, -0.002, 12.774], [3.21, -5.741, 14.176], [3.013, -2.872, 14.179], [9.33, -5.742, 14.162], [9.33, -2.874, 14.222], [14.644, -8.614, 16.408], [13.044, -11.516, 15.929], [11.127, -8.673, 16.247], [18.249, -8.644, 15.979], [16.619, -11.492, 16.369], [21.907, -14.421, 16.582], [20.167, -11.523, 16.292], [14.742, -10.965, 19.055], [12.968, -8.035, 19.27], [11.325, -10.916, 19.159], [18.343, -10.937, 19.264], [16.596, -13.85, 19.034], [21.898, -10.973, 19.21], [19.986, -13.795, 19.128], [14.839, -8.774, 21.92], [13.062, -11.643, 21.92], [11.285, -8.774, 21.92], [18.392, -8.774, 21.92], [16.616, -11.643, 21.92], [21.946, -14.512, 21.92], [20.169, -11.643, 21.92], [14.839, -10.687, 24.678], [13.062, -7.818, 24.678], [11.285, -10.687, 24.678], [18.392, -10.687, 24.678], [16.616, -13.555, 24.678], [21.946, -10.687, 24.678], [20.169, -13.555, 24.678]]}, "notes_on_the_results": {"warnings": ["The film lies on a thinner slab than the surface energy is for, and wasn't tried on a thicker one."]}, "run_times": ["search of a film's placings with PET-MAD (100 atoms): 73 s on 16 vCPUs (AMD EPYC).", "r²SCAN+rVV10 relaxation of a slab, 5 runs (28 to 100 atoms): 34 to 650 s each on 16 vCPUs (AMD EPYC, Intel Xeon).", "r²SCAN+rVV10 levels of a slab (100 atoms): 124 s on 16 vCPUs (Intel Xeon)."]}